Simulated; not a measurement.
{"formula": "MoSe2", "space_group": "P6_3/mmc", "property": "point defect", "of": {"defect": "N on Se's site"}, "method": {"name": "HSE06 supercell at one k-point, with the atoms held where r²SCAN+rVV10 left them after a search in PBEsol, and corrected for its size", "program": "VASP 6.6.1, with our DFT code for the band gap and the permittivities, and pydefect 0.10.1 for the correction", "known_error": "Only two deep acceptors' levels were checked, which were 0.06 and 0.13 eV deeper than measured."}, "notes": ["Charges from +1 to −1 were calculated, in a supercell of 54 atoms whose images lie 9.9 Å apart. There, at one mean-value k-point, away from Γ, VASP relaxed six defect structures with PBEsol, and then, with r²SCAN+rVV10, the best at each charge that the defect held. A relaxation stops, often at its first step in the second functional, once it is predicted to gain under 4 meV more in the first or 8 meV in the second, and that gain is counted. One that runs out of steps may have up to 50 meV left. The size correction (after Kumagai and Oba) uses a static permittivity of 6.5 to 16.3 by axis.", "Only the nearest neighbours are listed, so longer bonds may be left out.", "The remaining notes are on the crystal's structure and ground state.", "A real form can lie above another if it is made at high pressure or temperature. DFT can also misrank two forms, as r²SCAN puts rutile above anatase, and hcp Co above bcc."], "caution": "Some of these results are doubtful; see the notes after them.", "values": {"host_band_gap_eV": 1.48, "stable_charges": [0, -1], "further_charges_may_be_stable": true, "transition_levels": [{"charges": "0/-1", "above_valence_band_eV": null, "below_conduction_band_eV": null}]}, "structure": {"cell": {"a": 3.309, "c": 13.224}, "sites": [["Mo", "2b", 0, 0, 0.25], ["Se", "4f", "1/3", "2/3", 0.1248]], "relaxed_in": "r²SCAN+rVV10", "starting_structure": "a calculated one from the Materials Project"}, "ground_state": {"method": "r²SCAN+rVV10", "program": "our DFT code", "energy_above_hull_meV_per_atom": 6, "magnetic_order": "none"}, "notes_on_the_results": {"notes": ["The perfect crystal gains by a distortion that a defect or a carrier set off in another calculation, so it is probably unstable at 0 K, and these numbers are for the undistorted form.", "VASP then ran HSE06 on three of the defect's structures and on the perfect cell, with the atoms held. Those are the states that were stable in r²SCAN or might become so, and the hybrid hasn't tested any other charge. The valence-band top is the perfect cell's highest level, moved by r²SCAN's step from its k-point to the true top, and the gap of 1.5 eV is HSE06's by our DFT code.", "A carrier is widely spread in the hybrid. In so small a cell its exchange with itself and the size correction then make its level too deep, so that isn't settled. In our tests such acceptors came out 0.15 to 0.35 eV deeper than measured.", "A charge of +1 isn't counted, since its last carriers are probably the band's own, which only so small a cell holds near the defect.", "As the Fermi level rises through the gap, the defect's charge seems to go from +1 to 0, then −1. (+1/0) isn't settled, and came out 0.06 eV above the valence-band top and 1.41 eV below the conduction-band bottom. (0/−1) isn't settled, and came out 0.67 eV above the valence-band top and 0.81 eV below the conduction-band bottom.", "Counting from the valence-band top, the study from r²SCAN+rVV10's energies, in the same gap, has (0/−1) at 0.39 eV.", "At a charge of −1, it has 3 Mo at 2.00 Å, where Se had 3 Mo at 2.53 Å, and lies 0.7 Å off the site. At a charge of 0, with one unpaired electron and 67% of the atoms' spin on two Mo and one N, it has 3 Mo at 2.00 Å, where Se had 3 Mo at 2.53 Å, and lies 0.7 Å off the site. At a charge of +1, it has 3 Mo at 1.97 to 2.00 Å, where Se had 3 Mo at 2.53 Å, and lies 0.7 Å off the site.", "At a charge of +1 a carrier has a wide orbital, which in so small a cell gains up to 0.12 eV too much by exchange with itself, so it may be bound that much less.", "The remaining notes are on the crystal's structure and ground state.", "The crystal lies 6 meV per atom above another structure of this formula, one from the Materials Project in space group R3m.", "At its size, the gap in r²SCAN+rVV10 is typically 20 to 40% too narrow, by our tests, and can be under half the real one."]}, "run_times": {"this_property": ["Our DFT code, r²SCAN single point, 2 runs (6 atoms): 4 s (98 k-points) and 5 s (363 k-points) on 4 vCPUs (Intel Xeon).", "Our DFT code, r²SCAN single point with band energies, 4 runs (6 atoms): from 3 s (98 k-points, bands at 22 k-points) to 7 s (98 k-points, bands at 70 k-points) on 4 vCPUs, summing to 19 s.", "Our DFT code, HSE06 single point with band energies (6 atoms, 128 k-points, bands at 3 k-points): 32 s on 16 vCPUs (AMD EPYC).", "Our DFT code, r²SCAN DFPT Γ-point phonons, permittivity and Born charges with their ground state (6 atoms, 128 k-points, 128-point k-mesh for the density and further k-points of its own for the field's response): 53 s on 4 vCPUs (AMD EPYC).", "pydefect, finite-size charge corrections, 12 runs: 2 to 3 s each on 4 vCPUs, summing to 26 s.", "Its runs, timed or not, include those on the perfect crystal, and the semilocal search for the defect's structures."]}}